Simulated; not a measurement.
{"formula": "CaH2P2O7", "space_group": "C2/c", "property": "vacancy", "of": {"defect": "H vacancy", "charge": 0}, "method": {"name": "r²SCAN supercell, relaxed in a fixed cell", "program": "dft", "known_error": "In 25 pure metals the vacancy's energy was 0.3 eV from the measured one on average and up to 1.1 eV off, and five vacancies other than O's in compounds with a gap were 0.2 to 1.1 eV too low; no alloy or metallic compound was checked, and of magnetic compounds only two oxides, whose O vacancies were 0.3 and 0.9 eV too high."}, "notes": ["It is in a supercell of 96 atoms that repeats every 10.9 Å.", "In the compound the chemical potential of H is at most its element's, and wherever it is lower, the vacancy costs less by as much.", "Only the neutral defect was calculated, though in a crystal with a gap a charged one may cost less.", "The remaining notes are on the crystal's structure and ground state.", "The gap in r²SCAN is typically 20 to 30% too narrow, by our tests."], "structure": {"cell": {"a": 7.355, "b": 8.094, "c": 9.81, "beta": 100.97}, "sites": [["Ca", "4a", 0, 0, 0], ["H", "8f", 0.2138, 0.293, 0.1509], ["P", "8f", 0.1643, 0.3849, 0.6907], ["O", "4e", 0, 0.5252, 0.25], ["O", "8f", 0.0918, 0.24, 0.6049], ["O", "8f", 0.1949, 0.1728, 0.174], ["O", "8f", 0.2433, 0.0206, 0.8755]], "relaxed_in": "r²SCAN", "starting_structure": "a calculated one from the Materials Project"}, "values": {"formation_energy_with_its_atom_put_in_its_element_eV": 3.1, "the_same_with_no_atom_moved_eV": 3.27, "element_as": "H₂ molecules", "change_of_net_moment_muB": 1.0}, "ground_state": {"method": "r²SCAN", "program": "dft", "energy_above_hull_meV_per_atom": 0, "magnetic_order": "none"}, "notes_on_the_results": {"notes": ["Relaxing moves the nearest atom, O, by 0.29 Å outwards.", "The crystal's gap in r²SCAN is 6.53 eV, and the vacancy leaves 1.0 empty states in it, about 0.8 eV above the valence band. Its filled levels lie up to about 0.2 eV above the valence band.", "A learned potential (PET-OMat) gave DFT its first guess, and found no other low minimum by pushing the atoms around this vacancy. From the undistorted crystal, DFT reached the same energy."]}, "run_times": {"this_property": ["The learned potential PET-OMat, relaxations of a supercell with a vacancy (95 atoms, 1 defect position): 2.1 min on 16 vCPUs (Intel Xeon).", "r²SCAN relaxation in a fixed cell, 5 runs (9 k-points): from 39 s (96 atoms, 6 steps) to 2.8 min (95 atoms, spin-polarised, 8 steps) on 16 vCPUs (Intel Xeon), summing to 8.8 min.", "r²SCAN single point, 6 runs (95 atoms, spin-polarised): from 24 s (9 k-points) to 2.0 min (18 k-points) on 16 vCPUs, summing to 5.8 min.", "r²SCAN single point, 2 runs (24 atoms): 9 s (36 k-points) and 14 s (72 k-points) on 4 vCPUs (Intel Xeon).", "Together these used 4.5 vCPU-hours.", "Its runs, timed or not, include those on the perfect crystal, but not any shared ones behind its element's energy."]}}